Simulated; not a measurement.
{"formula": "CrRu5Ir6", "space_group": "Cmmm", "property": "Mössbauer parameters", "of": {"nucleus": "99Ru"}, "method": {"name": "r²SCAN", "program": "dft", "known_error": "In our tests its isomer shifts missed 11 measured ones by 0.06 mm/s on average, of a range of 1.9."}, "notes": ["The parameters are for atoms at rest. Velocities are for the γ ray of 89.4 keV. The coupling is eQVzz, for the excited level's tabulated quadrupole moment Q of +231 mb (Stone, IAEA, INDC(NDS)-0833, 2021). A site's number counts its element's sites in the structure's order.", "The hyperfine field rests on the calculated magnetic order, leaves out its orbital and dipolar parts, which can be as large, and isn't given as a value. In our tests on two oxides, with parallel spins, it was 0.9 and 2.9 times the measured one.", "The isomer shift is against Ru metal, from the density at the nucleus by a straight line that is fitted to the measured shifts of 11 sites. Four of those are complex ions, which we calculated in salts of our own choice. We haven't compared this nucleus's calculated couplings with measured ones.", "Spin–orbit coupling is left out, which can move the gradients at and beside Ir. In our tests it moved some heavy elements' by next to nothing, and Bi's in Bi₂Se₃ by over half.", "The gradients are those of the magnetic state, whose order, uneven filling of the orbitals or slight distortion can give a site a gradient or an asymmetry that the structure's symmetry forbids.", "Where the asymmetry is near 1, the signs and Vzz's axis say little.", "The remaining notes are on the crystal's structure and ground state.", "r²SCAN puts the magnetic metals Cr, Fe and Co too low in energy beside many of their compounds, so one that has been made can seem unstable, most of all where that element is among its competing phases.", "r²SCAN can give a metal moments that are too large, or that the real one lacks, and can choose the wrong order."], "structure": {"cell": {"a": 3.808, "b": 11.435, "c": 7.614}, "sites": [["Cr", "2a", 0, 0, 0], ["Ru", "2d", 0, 0, 0.5], ["Ru", "4i", 0, 0.3308, 0], ["Ru", "4j", 0, 0.3336, 0.5], ["Ir", "4l", 0, 0.5, 0.251], ["Ir", "8n", 0, 0.1661, 0.249]], "relaxed_in": "r²SCAN", "starting_structure": "a calculated one from the Alexandria database"}, "values": {"sites": {"Ru1": {"isomer_shift_mm_per_s": -0.1, "quadrupole_coupling_mm_per_s": -0.09, "Vzz_1e21_V_per_m2": -1.23, "asymmetry": 0.89, "Vzz_axis": "along c", "contact_hyperfine_field_T": null}, "Ru2": {"isomer_shift_mm_per_s": -0.09, "quadrupole_coupling_mm_per_s": 0.09, "Vzz_1e21_V_per_m2": 1.12, "asymmetry": 0.43, "Vzz_axis": "along a", "contact_hyperfine_field_T": null}, "Ru3": {"isomer_shift_mm_per_s": -0.12, "quadrupole_coupling_mm_per_s": 0.04, "Vzz_1e21_V_per_m2": 0.54, "asymmetry": 0.79, "Vzz_axis": "along b", "contact_hyperfine_field_T": null}}, "mean_isomer_shift_mm_per_s": -0.11}, "ground_state": {"method": "r²SCAN", "program": "dft", "energy_above_hull_meV_per_atom": 56, "magnetic_order": "antiferromagnetic"}, "notes_on_the_results": {"notes": ["At Ru1, a coarser mesh of k-points changes the quadrupole coupling by 0.01 mm/s.", "At Ru1 the calculation gives a contact hyperfine field of zero.", "At Ru2, a coarser mesh of k-points changes the quadrupole coupling by 0.01 mm/s.", "At Ru2 the calculation gives a contact hyperfine field of size 2.1 T.", "At Ru3, a coarser mesh of k-points changes the quadrupole coupling by 0.01 mm/s.", "At Ru3 the calculation gives a contact hyperfine field of zero.", "By Löwdin's projections, Ru1's d orbitals hold 7.20 electrons, and dxy + dx²−y² − (dxz + dyz)/2 − dz² is −0.01, with z along the axis of Vzz; Ru2's d orbitals hold 7.22 electrons, and dxy + dx²−y² − (dxz + dyz)/2 − dz² is 0.00, with z along the axis of Vzz; Ru3's d orbitals hold 7.21 electrons, and dxy + dx²−y² − (dxz + dyz)/2 − dz² is 0.00, with z along the axis of Vzz. These counts move charge from anions to cations, so they compare only between sites with like neighbours, and to about 0.03 electron. A positive imbalance makes Vzz more positive, but uneven p orbitals, which aren't counted, often outweigh it."]}, "run_times": {"this_property": ["r²SCAN single point with electric field gradients, 2 runs (24 atoms, spin-polarised): 3.5 min (324 k-points) and 5.6 min (576 k-points) on 16 vCPUs (Intel Xeon).", "r²SCAN single point (24 atoms, 324 k-points, spin-polarised): 3.5 min on 16 vCPUs (Intel Xeon).", "Together these used 3.3 vCPU-hours."]}}